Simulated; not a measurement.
{"formula": "RbNaInBr3", "space_group": "P2_1/m", "property": "band gap", "method": {"name": "HSE06, without phonons or spin–orbit coupling, but for the values that name the coupling", "program": "dft", "known_error": "In our tests on 31 oxides and halides of Zn, Cd, Ga, In, Ge, Sn or Sb, HSE06's gap was nearly always narrower than the measured one, by 0.55 eV on average."}, "notes": ["Coordinates of k are in the reciprocal axes of the conventional cell."], "values": {"band_gap_eV": 3.7, "gap_type": "indirect", "valence_top_at": "Γ", "conduction_bottom_at": "zone-boundary point k = (0.5, 0, −0.5)", "least_direct_gap_eV": 3.74, "least_direct_gap_at": "zone-boundary point k = (0.5, 0, −0.5)", "band_gap_with_spin_orbit_eV": 3.66}, "structure": {"cell": {"a": 9.564, "b": 4.521, "c": 10.558, "beta": 95.07}, "sites": [["Rb", "2e", 0.1466, 0.25, 0.1868], ["Na", "2e", 0.1359, 0.25, 0.596], ["In", "2e", 0.626, 0.25, 0.1696], ["Br", "2e", 0.1295, 0.25, 0.8618], ["Br", "2e", 0.6101, 0.25, 0.8956], ["Br", "2e", 0.8311, 0.25, 0.5565]], "relaxed_in": "r²SCAN+rVV10", "starting_structure": "a calculated one from the Alexandria database"}, "ground_state": {"method": "r²SCAN+rVV10", "program": "dft", "energy_above_hull_meV_per_atom": 87, "band_gap_eV": 3.25, "magnetic_order": "none"}, "notes_on_the_results": {"notes": ["The gap with spin–orbit coupling is HSE06's, less the 0.04 eV that the coupling takes from the gap in r²SCAN on this structure."]}, "run_times": {"this_property": ["HSE06 single point with band energies (12 atoms, 12 k-points, bands at 4 k-points): 20 s on 16 vCPUs (Intel Xeon).", "r²SCAN single point, 2 runs (12 atoms): 15 s (24 k-points) and 18 s (90 k-points) on 4 vCPUs (Intel Xeon).", "r²SCAN single point with band energies (12 atoms, 24 k-points, bands at 58 k-points): 11 s on 16 vCPUs (Intel Xeon).", "r²SCAN single point with band energies (12 atoms, 24 k-points, bands at 28 k-points): 15 s on 4 vCPUs (Intel Xeon).", "r²SCAN+SOC single point with band energies (12 atoms, 24 k-points, with a search for the band edges over many further k-points): 18 s on 16 vCPUs (Intel Xeon).", "Together these used 16 vCPU-minutes.", "Of these, the runs added for a study of the band edges with spin–orbit coupling (methods run: r²SCAN, r²SCAN+SOC) used 11 vCPU-minutes.", "A calculation may also rest on runs that weren't added for it."]}}